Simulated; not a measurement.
{"fragment": "Al(N(CH3)3)", "formula": "AlC3H9N", "face": "RuAl(100)", "about": "Part of a network of reactions for the thermal atomic layer deposition of RuAl on itself. The slab was cut from the crystal at rev-vdW-DF2's lattice (a = 2.993 Å), and is 8.8 Å thick, with its lowest 57% of atoms held and Al outermost. In rev-vdW-DF2 it had the lowest surface energy of 8 endings of 5 low-index faces that aren't polar, each in its smallest cell, at chemical potentials midway between those of the film's equilibria with its two neighbouring solids. In rev-vdW-DF2's tests of this slab with Cl, CO and an adatom, a finer k-mesh than the energies' moved an energy of adsorption by up to 0.02 eV (0.9%), a wider cell (where the site was the same) by 0.02 eV (0.9%), and more held layers by 0.02 eV (1.2%), where the percentages are of those energies' mean size.", "method": "Plane-wave PAW DFT. rev-vdW-DF2 made the structures and vibrations, from starts that learned potentials proposed, and r²SCAN+rVV10, optB88-vdW and RPBE are single points on those structures. optB88-vdW is close kin to rev-vdW-DF2, so their agreement shows little, and RPBE has no dispersion, so it binds large fragments too weakly. A star marks what is adsorbed. Each fragment is alone in its cell on a clean face, where a film that grows is crowded and rough. Energies are electronic, with no zero-point energy unless they say so. The slab is Al48Ru36, with its lowest 48 atoms held, in a cell of 1.07 nm² by 27.5 Å, with a dipole correction. Its k-mesh is 2×2 shifted for structures and 3×3 for energies, which are extrapolated from a Gaussian smearing of 0.2 eV. Each energy had a search for lower electronic states. rev-vdW-DF2's also tested for a magnet, and the other methods have spin only where it found one. Free molecules and solids were relaxed in rev-vdW-DF2 too, in cells and meshes of their own, and each method has one cutoff for them and the slab. Atoms count as bonded within 1.22 times the sum of their covalent radii plus 0.1 Å, and hollows of different stacking aren't told apart. Wavenumbers are with the slab held still, so by the reduced mass the stretch of a bond to one of its atoms is too low, by up to about half where that atom is much the lighter.", "search": "The learned potential PET-MAD relaxed 112 starts, which were made by docking it at random sites. It then tried 96 changes to the lowest. Another learned potential relaxed 144 more starts. DFT relaxed 4 of the proposed structures.", "known_errors": ["Against 9 binding energies of H, O and small molecules on Ru, Rh and Ir, derived from measurements, the mean absolute error was 0.33 eV (29% of the mean size) in rev-vdW-DF2, 0.49 (43%) in r²SCAN+rVV10, 0.33 (29%) in optB88-vdW and 0.29 (25%) in RPBE. In rev-vdW-DF2, all of them were too strong. RPBE's error is mostly that of NH₃ and two alkanes, which it binds too weakly or not at all. In rev-vdW-DF2, 7 differences between them of over 0.2 eV (0.61 on average) were 25% off, and 100% had the right sign. So rev-vdW-DF2 missed our pass mark (0.2 eV and 25%, with differences under 50% off and 85% right in sign). Trends between faces are barely tested. No measured case had a halogen, a precursor or a large ligand, or was on Mo or a compound.", "In all 26 whole reactions that were checked against tabulated enthalpies (of metal halides, carbonyls and RuO₄), all four methods put the way from the gaseous precursor to the film too far uphill, by a mean 1.6 to 1.9 eV a molecule (47% to 57% of the mean size). Their spread doesn't show this error, and how it's shared among the steps is unknown.", "A random 75 early fragments were searched again, about three times as hard and from another seed. In rev-vdW-DF2 that found a state over 0.1 eV lower (3% of a mean formation energy) in 6 of them, by at most 0.8 eV. The larger ones among them had had about 50 to 65 starts on PET-MAD, where later ones have 112."], "formation_energy_eV": {"reaction": "Al(solid) + 3 CH4(g) + NH3(g) → Al(N(CH3)3)* + 3 H2(g)", "rev-vdW-DF2": 2.88, "r²SCAN+rVV10": 3.45, "optB88-vdW": 2.73, "RPBE": 3.86, "range": "1.13 eV, 35% of their mean size (0.72 eV without RPBE)", "signs": "agree"}, "in_rev-vdW-DF2": {"bonded": "Al to 4 Al", "bonds_to_the_slab_Å": {"Al1–Al(s)": [2.7, 2.72, 2.72, 2.76]}, "own_bonds_Å": {"Al1–N6": 2.23, "C2–N6": 1.47, "N6–C7": 1.47, "N6–C11": 1.47}, "bader_charge_e": -0.22, "bader_charges_e": {"Al1": -0.12, "C2": 0.3, "N6": -1.11, "C7": 0.3, "C11": 0.3}, "work_function_eV": {"clean": 3.36, "with_it": 2.56}, "largest_move_of_a_slab_atom_Å": 0.2, "wavenumbers_cm-1": "23 35 45 86 127 134 200 206 235 269 273 277 411 413 427 794 999 1003 1035 1072 1074 1192 1240 1241 1383 1385 1420 1424 1425 1427 1445 1451 1453 2894 2898 2905 2984 2987 2992 3020 3020 3027", "structure_Å": "Al1 0.00 0.00 1.94; C2 -2.07 0.57 4.09; H3 -1.78 1.62 3.93; H4 -2.80 0.30 3.31; H5 -2.54 0.46 5.08; N6 -0.89 -0.30 3.97; C7 -1.27 -1.71 4.10; H8 -1.71 -1.91 5.10; H9 -0.38 -2.35 3.97; H10 -2.00 -1.97 3.32; C11 0.13 0.07 4.97; H12 1.01 -0.57 4.84; H13 -0.27 -0.06 6.00; H14 0.42 1.11 4.82; Al(s) -0.44 1.97 0.15; Al(s) 2.00 0.37 0.13; Al(s) -2.00 -0.41 0.07; Al(s) 0.38 -2.00 0.14"}, "run_times": ["a search for a fragment's poses with the learned potential PET-MAD (98 atoms): 517 s on 16 vCPUs (AMD EPYC).", "relaxations with a learned potential, and not DFT (98 atoms): 23 s on one shared H100.", "rev-vdW-DF2 relaxation of a slab, 5 runs (84 to 98 atoms): 28 to 308 s each on 16 vCPUs (AMD EPYC).", "rev-vdW-DF2 single point on a slab, with a search for lower electronic states, 3 runs (84 to 98 atoms): 16 to 309 s each on 16 vCPUs (AMD EPYC).", "r²SCAN+rVV10 single point on a slab, with a search for lower electronic states, 2 runs (84 to 98 atoms): 105 to 175 s each on 16 vCPUs (AMD EPYC).", "optB88-vdW single point on a slab, with a search for lower electronic states, 2 runs (84 to 98 atoms): 30 to 62 s each on 16 vCPUs (AMD EPYC).", "RPBE single point on a slab, with a search for lower electronic states, 2 runs (84 to 98 atoms): 25 to 40 s each on 16 vCPUs (AMD EPYC).", "rev-vdW-DF2 force constants of an adsorbate by finite differences in the DFT code, 3 runs (98 atoms): 351 to 600 s each on 16 vCPUs (AMD EPYC)."]}